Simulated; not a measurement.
{"material": "amorphous SiO₂/largely crystalline HfO₂ with an oxide layer of 50% In and 50% Na", "family": "dipole layers between amorphous silica and largely crystalline hafnia", "design": {"dopant": "Na", "codopant": "In", "share": 50}, "added_cations_1e14_per_cm2": {"In": 3.63, "Na": 3.63}, "method": "Learned potentials made this structure. NEP89 quenched the two films, and PET-MAD relaxed them, and then, with every mass set to 25 u, melted the middle of the stack at 5000 K, held it at 3200 K for 4.5 ps, cooled it to 1400 K in 9 ps and then to 100 K, and relaxed it. r²SCAN at 500 eV (PAW, Γ point, dipole correction) then relaxed it for up to 12 steps, towards 0.12 eV/Å. Atoms tagged 0 stayed where the potentials put them, and those tagged 2 moved as one body. The undoped stacks' and crystalline oxides' values were calculated beforehand in the DFT code, with the same PAW files. A threshold shift is the vacuum step of a blank, which is the same stack with a layer of HfO₂, less this stack's.", "check_against_measurements": "This method missed its check: for six elements, differences between mean shifts were 0.32 V off, where 0.25 was allowed and predicting no change gives 0.44. That supports a large change's direction, and not its size. The other quantities are unchecked. No measured shift was compared for In. No measured shift was compared for Na.", "limits": "There is no silicon channel, gate metal or fixed charge, and the layer was put at the interface by hand. The potentials have no explicit long-range electrostatics. PET-MAD's energies favour large dipoles more than r²SCAN's do, so it probably exaggerates differences between layers. The slab's free faces can set its gap. The melt's height is fixed by an assumed volume for each oxide, which the added thickness mostly repeats.", "note": "This is one small glass. Its step scatters from glass to glass by 0.6 to 1.2 V, depending on the layer, so only the mean of many is a prediction. A state's shares are as the DFT code divides it among the atoms, and another division would give other shares.", "zero_of_the_shifts": "The blank only adds HfO₂ to HfO₂, which should shift nothing, yet its vacuum step lies 0.26 ± 0.05 V from that of the stack with no layer, for an unknown cause. So the zero of these shifts is unsure by about that much, and those from the blank were mostly more negative than the measured ones.", "threshold_shift_of_all_cells_V": {"mean": -0.918, "standard_error": 0.085, "cells": 128, "mean_from_the_stack_with_no_layer": -0.653}, "r2SCAN": {"vacuum_step_hafnia_less_silica_eV": 1.207, "slab_gap_eV": 2.367, "highest_filled_state_shares": {"Si": 0.0, "O": 0.95, "Hf": 0.05, "In": 0.0, "Na": 0.0}, "lowest_empty_state_shares": {"Si": 0.02, "O": 0.53, "Hf": 0.12, "In": 0.3, "Na": 0.03}, "threshold_shift_V": -3.349, "largest_force_left_eV_per_angstrom": 0.101, "dopants": {"In": {"effective_coordination_number": 4.61, "oxygen_bond_angstrom": 2.126, "share_of_its_oxygens_on_Si": 0.28, "share_of_its_oxygens_on_Hf": 0.94}, "Na": {"effective_coordination_number": 3.5, "oxygen_bond_angstrom": 2.334, "share_of_its_oxygens_on_Si": 0.86, "share_of_its_oxygens_on_Hf": 0.5}}, "Si_O_Si_bridges": 41, "oxygens_on_one_Si": 15, "O_O_bonds": 0}, "structure_from_the_learned_potentials": {"cell_angstrom": [10.5, 10.5, 28.0], "elements": "Si Si O O O Si O Si Si O O Si O O Si O O O O O O Si O O Si Si Si Si O O O Si O O O O Si O Si O O O O O Si O O O Si O O Si O Si O O Si O O O Si O Si O O O O O Si O Si O Hf O Hf O O O O O O O O O Hf Hf Hf Hf O O O O O O O Hf Hf Hf O O O O O Hf Hf O O O O Hf O Hf O O O Hf O Hf Hf O Hf O O Hf O O O O Hf Hf Hf O Hf O O O O O Hf O Hf O O O O In O Na O Na In O In O Na O O In O Na", "tags": "1101001110111000010010110100001001100010000000110111110001011111001110111111111111212121212221121122212222212222121221221212122121211121211112221111111111111111", "positions_angstrom": [[4.412, 2.271, 13.449], [5.737, 7.51, 9.402], [6.332, 1.3, 5.058], [5.974, 10.016, 13.8], [5.314, 8.679, 8.265], [4.929, 1.329, 5.912], [7.16, 0.283, 10.525], [8.44, 4.407, 10.4], [2.09, 9.092, 13.155], [9.841, 3.925, 6.785], [6.037, 2.118, 13.507], [10.389, 5.283, 17.424], [1.655, 3.707, 11.086], [1.359, 10.039, 5.305], [8.41, 9.022, 7.252], [3.289, 8.158, 5.485], [5.456, 6.79, 6.281], [0.264, 6.966, 10.862], [3.045, 9.826, 7.498], [9.927, 9.384, 6.823], [4.478, 6.562, 9.868], [8.284, 3.799, 7.247], [2.009, 1.214, 10.264], [0.887, 4.007, 17.548], [10.483, 0.13, 5.95], [9.969, 7.73, 12.046], [7.74, 1.018, 5.832], [6.879, 6.454, 6.976], [4.402, 2.863, 5.992], [0.426, 1.409, 6.82], [10.254, 1.812, 11.266], [3.821, 6.833, 6.264], [3.861, 0.31, 5.221], [8.262, 0.828, 12.786], [7.995, 3.085, 11.282], [8.003, 7.577, 6.647], [0.567, 2.962, 7.211], [3.082, 6.84, 7.742], [0.962, 2.465, 10.356], [7.867, 2.301, 6.819], [8.279, 9.181, 8.844], [9.19, 0.723, 5.079], [6.716, 6.516, 8.595], [3.444, 5.372, 5.638], [4.472, 10.071, 8.271], [1.948, 3.514, 6.637], [9.42, 2.966, 13.592], [4.223, 0.058, 9.793], [2.856, 9.693, 5.867], [3.711, 1.824, 14.864], [7.494, 5.588, 10.88], [3.403, 5.793, 8.933], [6.489, 8.219, 10.612], [8.987, 2.186, 12.219], [8.104, 3.951, 8.838], [0.556, 2.949, 8.829], [3.469, 4.04, 6.587], [2.996, 7.919, 13.867], [7.447, 10.14, 6.614], [0.057, 0.031, 18.158], [6.95, 0.793, 13.802], [2.002, 10.294, 14.226], [1.046, 5.338, 10.95], [0.553, 8.674, 12.869], [3.98, 4.497, 8.092], [5.157, 0.792, 7.445], [1.965, 5.686, 9.602], [8.891, 8.765, 11.405], [3.233, 0.479, 11.022], [7.414, 4.981, 6.551], [7.71, 9.346, 10.398], [10.0, 4.679, 10.669], [7.646, 2.484, 18.517], [4.052, 6.745, 17.703], [7.687, 6.82, 18.859], [1.877, 1.587, 16.801], [4.583, 6.285, 15.251], [9.657, 5.126, 15.914], [9.33, 6.77, 13.213], [9.179, 5.478, 18.452], [6.036, 8.278, 19.176], [7.172, 6.718, 16.812], [2.401, 9.735, 22.933], [7.004, 3.631, 16.862], [2.399, 3.05, 21.408], [0.524, 2.029, 18.468], [5.898, 8.299, 21.414], [8.519, 6.922, 15.334], [4.149, 6.896, 20.928], [5.846, 2.788, 19.315], [9.4, 9.731, 22.938], [7.648, 9.418, 21.121], [2.398, 1.674, 22.88], [9.323, 8.161, 19.17], [4.0, 0.237, 17.944], [4.151, 0.385, 22.505], [2.965, 0.066, 16.0], [5.201, 8.201, 14.35], [2.399, 6.925, 22.883], [0.649, 9.418, 21.118], [0.652, 6.897, 20.927], [9.433, 2.85, 19.333], [0.649, 4.168, 21.115], [5.899, 3.051, 21.408], [7.65, 0.384, 22.506], [2.397, 4.483, 22.934], [7.648, 6.898, 20.927], [6.24, 5.448, 18.865], [4.148, 1.647, 20.924], [7.65, 5.634, 22.507], [0.652, 1.646, 20.922], [9.399, 3.05, 21.408], [7.737, 1.166, 15.196], [5.9, 4.479, 22.937], [9.226, 8.715, 15.943], [4.149, 5.634, 22.509], [7.65, 1.646, 20.923], [3.5, 5.682, 13.437], [0.65, 5.634, 22.506], [9.4, 6.921, 22.881], [0.646, 8.598, 18.412], [4.15, 4.169, 21.12], [2.451, 8.53, 19.27], [9.399, 8.3, 21.412], [7.077, 7.648, 14.211], [4.152, 9.421, 21.116], [9.399, 1.67, 22.876], [3.919, 1.433, 12.125], [2.4, 8.301, 21.411], [4.303, 8.623, 18.344], [0.65, 0.385, 22.504], [1.917, 8.945, 16.71], [5.547, 5.264, 17.105], [2.321, 2.633, 19.282], [5.899, 9.728, 22.942], [7.562, 4.982, 14.483], [9.4, 4.481, 22.935], [7.326, 0.659, 18.087], [4.112, 2.051, 18.757], [2.178, 5.176, 15.066], [8.382, 3.318, 15.398], [5.9, 1.669, 22.875], [7.65, 4.169, 21.118], [5.896, 6.92, 22.883], [1.822, 5.761, 12.354], [2.521, 3.447, 16.14], [9.399, 2.217, 16.876], [0.214, 4.903, 13.766], [4.125, 3.844, 13.246], [1.076, 7.933, 8.935], [8.747, 0.017, 16.84], [2.767, 9.592, 11.752], [2.608, 6.965, 16.192], [0.758, 6.694, 17.364], [10.073, 10.403, 13.994], [5.066, 6.755, 12.743], [4.206, 3.623, 17.323], [7.05, 6.024, 12.768], [4.48, 9.037, 16.094], [6.516, 2.034, 9.605]]}, "structure_after_r2SCAN": {"cell_angstrom": [10.5, 10.5, 28.0], "elements": "Si Si O O O Si O Si Si O O Si O O Si O O O O O O Si O O Si Si Si Si O O O Si O O O O Si O Si O O O O O Si O O O Si O O Si O Si O O Si O O O Si O Si O O O O O Si O Si O Hf O Hf O O O O O O O O O Hf Hf Hf Hf O O O O O O O Hf Hf Hf O O O O O Hf Hf O O O O Hf O Hf O O O Hf O Hf Hf O Hf O O Hf O O O O Hf Hf Hf O Hf O O O O O Hf O Hf O O O O In O Na O Na In O In O Na O O In O Na", "tags": "1101001110111000010010110100001001100010000000110111110001011111001110111111111111212121212221121122212222212222121221221212122121211121211112221111111111111111", "positions_angstrom": [[4.405, 2.49, 13.313], [5.74, 7.512, 9.403], [6.332, 1.3, 5.058], [5.891, 10.256, 13.77], [5.314, 8.679, 8.265], [4.929, 1.329, 5.912], [7.115, 0.322, 10.474], [8.408, 4.446, 10.391], [2.069, 9.274, 13.095], [9.841, 3.925, 6.785], [6.032, 2.338, 13.358], [10.308, 5.648, 17.285], [1.607, 3.77, 11.086], [1.359, 10.039, 5.305], [8.41, 9.022, 7.252], [3.289, 8.158, 5.485], [5.456, 6.79, 6.281], [0.236, 7.046, 10.768], [3.045, 9.826, 7.498], [9.927, 9.384, 6.823], [4.478, 6.56, 9.855], [8.284, 3.799, 7.247], [2.0, 1.267, 10.242], [0.804, 4.374, 17.422], [10.483, 0.13, 5.95], [9.984, 7.838, 11.967], [7.74, 1.018, 5.832], [6.879, 6.454, 6.976], [4.402, 2.863, 5.992], [0.426, 1.409, 6.82], [10.248, 1.863, 11.279], [3.821, 6.833, 6.264], [3.861, 0.31, 5.221], [8.238, 0.938, 12.791], [7.988, 3.118, 11.25], [8.003, 7.577, 6.647], [0.567, 2.962, 7.211], [3.082, 6.84, 7.742], [0.947, 2.506, 10.365], [7.867, 2.301, 6.819], [8.279, 9.181, 8.844], [9.19, 0.723, 5.079], [6.716, 6.516, 8.595], [3.444, 5.372, 5.638], [4.472, 10.071, 8.271], [1.948, 3.514, 6.637], [9.389, 3.139, 13.543], [4.229, 0.119, 9.759], [2.856, 9.693, 5.867], [3.691, 2.056, 14.705], [7.416, 5.595, 10.847], [3.393, 5.793, 8.932], [6.503, 8.234, 10.6], [8.988, 2.279, 12.226], [8.104, 3.951, 8.838], [0.556, 2.949, 8.829], [3.469, 4.04, 6.587], [2.922, 8.095, 13.855], [7.447, 10.14, 6.614], [0.014, 0.404, 18.036], [6.893, 1.006, 13.767], [1.95, 10.53, 14.075], [1.007, 5.401, 10.91], [0.564, 8.814, 12.738], [3.98, 4.497, 8.092], [5.157, 0.792, 7.445], [1.938, 5.694, 9.556], [8.893, 8.872, 11.36], [3.254, 0.576, 10.983], [7.414, 4.981, 6.551], [7.695, 9.399, 10.377], [9.961, 4.761, 10.64], [7.608, 2.788, 18.44], [3.97, 7.075, 17.555], [7.612, 7.26, 18.679], [1.754, 1.923, 16.606], [4.621, 6.504, 15.136], [9.579, 5.431, 15.786], [9.343, 6.912, 13.138], [9.11, 5.924, 18.301], [6.005, 8.731, 18.971], [7.08, 7.099, 16.624], [2.365, 10.268, 22.727], [6.962, 3.972, 16.784], [2.362, 3.584, 21.201], [0.477, 2.404, 18.36], [5.862, 8.833, 21.207], [8.468, 7.212, 15.189], [4.113, 7.43, 20.721], [5.796, 3.242, 19.123], [9.364, 10.264, 22.731], [7.612, 9.952, 20.914], [2.362, 2.208, 22.674], [9.23, 8.641, 18.946], [3.941, 0.604, 17.748], [4.115, 0.919, 22.298], [2.892, 0.414, 15.87], [5.166, 8.406, 14.276], [2.363, 7.458, 22.676], [0.613, 9.951, 20.911], [0.616, 7.431, 20.72], [9.403, 3.319, 19.148], [0.613, 4.702, 20.908], [5.863, 3.585, 21.201], [7.614, 0.917, 22.3], [2.361, 5.016, 22.728], [7.611, 7.432, 20.72], [6.169, 5.899, 18.728], [4.112, 2.18, 20.717], [7.613, 6.168, 22.3], [0.615, 2.18, 20.715], [9.363, 3.584, 21.201], [7.612, 1.444, 15.166], [5.864, 5.013, 22.73], [9.135, 9.034, 15.76], [4.113, 6.168, 22.302], [7.614, 2.18, 20.716], [3.472, 5.877, 13.364], [0.614, 6.167, 22.299], [9.364, 7.455, 22.674], [0.6, 8.958, 18.261], [4.113, 4.702, 20.913], [2.411, 8.973, 19.082], [9.363, 8.834, 21.205], [7.056, 7.904, 13.988], [4.116, 9.954, 20.91], [9.363, 2.204, 22.67], [3.952, 1.616, 11.99], [2.364, 8.834, 21.204], [4.253, 8.963, 18.168], [0.614, 0.919, 22.297], [1.783, 9.315, 16.536], [5.51, 5.584, 16.972], [2.31, 3.049, 19.062], [5.862, 10.262, 22.735], [7.464, 5.221, 14.386], [9.364, 5.014, 22.728], [7.25, 0.966, 18.021], [4.094, 2.411, 18.594], [2.156, 5.49, 14.967], [8.287, 3.574, 15.323], [5.864, 2.202, 22.668], [7.614, 4.702, 20.911], [5.86, 7.453, 22.676], [1.786, 5.877, 12.28], [2.431, 3.795, 16.081], [9.312, 2.527, 16.782], [0.175, 5.079, 13.731], [4.128, 4.062, 13.062], [1.096, 7.973, 8.894], [8.68, 0.296, 16.799], [2.844, 9.687, 11.72], [2.538, 7.328, 16.061], [0.691, 7.049, 17.192], [10.006, 10.413, 13.99], [4.965, 7.013, 12.633], [4.175, 3.949, 17.135], [6.943, 6.228, 12.67], [4.376, 9.287, 15.974], [6.344, 2.149, 9.855]]}, "run_times": ["melt and quench of 2 cells with the learned potential PET-MAD, 64 runs (160 atoms): 1,886 to 6,805 s each on 4 vCPUs (AMD EPYC, Intel Xeon).", "r²SCAN relaxation, 128 runs (160 atoms): 115 to 591 s each on 16 vCPUs (AMD EPYC, Intel Xeon).", "HSE06 single point, 4 runs (160 atoms): 429 to 851 s each on 16 vCPUs (AMD EPYC, Intel Xeon)."]}